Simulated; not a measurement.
{"formula": "CdBe2Se3", "space_group": "Fdd2", "property": "orbital make-up of the electronic states", "method": {"name": "r²SCAN, with Löwdin's projections of the states", "program": "our DFT code", "known_error": "In our tests on 61 crystals, our DFT code and VASP agreed within 0.05 eV on a centre and 1 point on a share nine times in ten, but another choice of orbitals often changes a share by 10 to 60% of itself, and typically moves a centre by 0.1 eV, or by 0.3 for an early metal's d and 0.7 for a metal's p."}, "notes": ["Our DFT code projects the states on free atoms' orbitals, made orthogonal by Löwdin's method, and our own script averages over energy, so counts and shares are approximate.", "A shell's centre is the mean energy of the middle 80% of its filled states, over all its element's atoms, and its marks are the means around their 10% and 90% points. Its count includes its share of the bonds, so a formally empty shell has one too.", "In our tests against measurement (in arXiv:1505.05245 and arXiv:2007.11150), r²SCAN put the d states of Zn and Cd 1.6 to 3.2 eV too high.", "Energies are from the valence-band top, and states are counted down to −17 eV. A shell may have gaps between its marks, so its centre is a mean and needn't be a level. Weight in a distant band can pull a mark far out, and the centre too.", "The shares of the highest filled and the lowest empty state are means over any states that are degenerate with them. Those within 0.3 eV can differ, since a flatter band nearby can outweigh that state.", "These states are calculated without spin–orbit coupling, which would split Se 4p.", "The remaining notes are on the crystal's structure and ground state.", "The gap in r²SCAN is typically 20 to 30% too narrow, by our tests."], "caution": "Some of these results are doubtful; see the notes after them.", "structure": {"cell": {"a": 7.817, "b": 23.376, "c": 10.769}, "sites": [["Cd", "16b", 0.0056, 0.172, 0], ["Be", "8a", 0, 0, 0.0007], ["Be", "8a", 0, 0, 0.4989], ["Be", "16b", 0.0016, 0.1649, 0.4972], ["Se", "16b", 0.0033, 0.2635, 0.1389], ["Se", "16b", 0.0268, 0.4243, 0.6218], ["Se", "16b", 0.0283, 0.082, 0.6102]], "relaxed_in": "r²SCAN", "starting_structure": "a calculated one from the Alexandria database"}, "values": {"filled_shells": {"Cd 4d": {"electrons_per_atom": 10.0, "centre_eV": -7.92, "lower_mark_eV": -8.1, "upper_mark_eV": -7.6}, "Se 4p": {"electrons_per_atom": 4.6, "centre_eV": -2.48, "lower_mark_eV": -4.7, "upper_mark_eV": -0.7}}, "shares_within_0.3_eV_of_the_valence_band_top_percent": {"Se 4p": 92, "Cd 4d": 3, "the rest": 5}, "shares_within_0.3_eV_of_the_conduction_band_bottom_percent": {"Se 4p": 9, "the rest": 91}, "shares_of_the_highest_filled_state_percent": {"Se 4p": 94, "Cd 4d": 3, "the rest": 3}, "shares_of_the_lowest_empty_state_percent": {"Se 4p": 10, "the rest": 90}}, "ground_state": {"method": "r²SCAN", "program": "our DFT code", "energy_above_hull_meV_per_atom": 52, "magnetic_order": "none"}, "notes_on_the_results": {"notes": ["The rest of the states lies in shells that aren't named, such as most elements' outer s, or in no orbital, as between the atoms. At the conduction-band bottom it is so large that the named shells are a poor description. Most metals' empty p shells aren't projected on, so their neighbours' counts and shares take in part of that weight."]}, "run_times": {"this_property": ["Our DFT code, r²SCAN single point with density of states (24 atoms, 4×4×4 k-mesh, 9×9×9 k-mesh for the density of states): 2.4 min on 16 vCPUs (AMD EPYC)."]}}